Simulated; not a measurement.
{"series": "Ru(acac)3* → Ru(CH3C(O)CHC(CH2)O)(acac)2* + H* (acac is acetylacetonate, C5H7O2) on Ru(0001)", "what_changes": "the layer that covers the face", "about": "These values are gathered from the members' own records, and the series may have further members that aren't given here. A pair of members is compared in the methods that have both. The methods disagree on it if two put it in opposite orders, each by more than any stated margin, and it's otherwise too close to tell if one is within that margin. Signs are counted likewise. A percentage is null where the mean size is within the margin. Agreement between methods doesn't show that they're right.", "quantities": [{"quantity": "the top above the free molecule, in eV", "methods_and_checks": ["Plane-wave PAW DFT. rev-vdW-DF2 made the structures and vibrations, from starts that learned potentials proposed, and r²SCAN+rVV10, optB88-vdW and RPBE are single points on those structures. optB88-vdW is close kin to rev-vdW-DF2, so their agreement shows little. RPBE has no dispersion, so it binds large fragments too weakly, to the slab and to each other. A star marks what is adsorbed. Energies are electronic, with no zero-point energy unless they say so. PET-MAD ran with D3 dispersion. A covered cell keeps its whole layer, and no barrier to getting through that is counted. Against 15 barriers of small molecules on Ru, Rh, Ir and NiAl, derived from measurements (three are those of functionals that match molecular beams, one of them RPBE), the mean absolute error was 0.41 eV (46% of the mean size) in rev-vdW-DF2, 0.50 (55%) in r²SCAN+rVV10, 0.35 (39%) in optB88-vdW and 0.16 (18%) in RPBE. On average rev-vdW-DF2 put the 7 from the gas 0.56 eV (77%) too low, the 5 splittings on the surface 0.29 eV (31%) too low and the 3 recombinations 0.28 eV (22%) too high. In rev-vdW-DF2, 29 differences between them of over 0.2 eV (0.87 on average) were 58% off, and 86% had the right sign. So rev-vdW-DF2 missed our pass mark (0.2 eV and 25%, with differences under 50% off and 85% right in sign). RPBE met it. Trends between faces are barely tested. No measured case had a halogen, a precursor or a large ligand, or was on Mo or a silicide. That check is of clean faces. Among spectators only two values were checked, water's binding among O on Ru and CO's barrier to burning among O on Rh (with 0.44 of a layer, against the measured 0.5), and the mean absolute error was 0.18 eV (20% of the mean size) in rev-vdW-DF2, 0.33 (37%) in r²SCAN+rVV10, 0.18 (21%) in optB88-vdW and 0.27 (30%) in RPBE. These are too few for a pass."], "members": [{"member": "none", "rev-vdW-DF2": -3.06, "r²SCAN+rVV10": -3.75, "optB88-vdW": -2.89, "RPBE": 1.29}, {"member": "acac*, 1 in the cell, or 0.6 a nm² (acac is acetylacetonate, C5H7O2)", "note": "Its own record lists doubts.", "rev-vdW-DF2": -3.02, "r²SCAN+rVV10": -3.65, "optB88-vdW": -2.97, "RPBE": 1.54}, {"member": "acac*, 2 in the cell, or 1.3 a nm² (acac is acetylacetonate, C5H7O2)", "note": "Its own record lists doubts.", "rev-vdW-DF2": -2.25, "r²SCAN+rVV10": -2.9, "optB88-vdW": -2.3, "RPBE": 2.43}, {"member": "C2H5*, 5 in the cell, or 3.1 a nm²", "note": "Its own record lists doubts.", "rev-vdW-DF2": -2.13, "r²SCAN+rVV10": -2.71, "optB88-vdW": -2.35, "RPBE": 2.6}, {"member": "NH*, 6 in the cell, or 3.8 a nm²", "note": "Its own record lists doubts.", "rev-vdW-DF2": -2.09, "r²SCAN+rVV10": -2.72, "optB88-vdW": -1.99, "RPBE": 2.37}, {"member": "CH3*, 8 in the cell, or 5.0 a nm²", "note": "Its own record lists doubts.", "rev-vdW-DF2": -0.95, "r²SCAN+rVV10": -1.44, "optB88-vdW": -1.34, "RPBE": 3.48}, {"member": "H*, 8 in the cell, or 5.0 a nm²", "note": "Its own record lists doubts.", "rev-vdW-DF2": -2.82, "r²SCAN+rVV10": -3.48, "optB88-vdW": -2.67, "RPBE": 1.61}, {"member": "O*, 8 in the cell, or 5.0 a nm²", "note": "Its own record lists doubts.", "rev-vdW-DF2": -2.49, "r²SCAN+rVV10": -3.26, "optB88-vdW": -2.35, "RPBE": 2.13}, {"member": "CO*, 9 in the cell, or 5.7 a nm²", "note": "Its own record lists doubts.", "rev-vdW-DF2": -2.8, "r²SCAN+rVV10": -3.38, "optB88-vdW": -2.64, "RPBE": 2.66}, {"member": "NH*, 9 in the cell, or 5.7 a nm²", "note": "Its own record lists doubts.", "rev-vdW-DF2": -1.96, "r²SCAN+rVV10": -2.56, "optB88-vdW": -1.82, "RPBE": 2.72}, {"member": "H*, 12 in the cell, or 7.5 a nm²", "note": "Its own record lists doubts.", "rev-vdW-DF2": -2.61, "r²SCAN+rVV10": -3.26, "optB88-vdW": -2.49, "RPBE": 1.81}, {"member": "Si*, 20 in the cell, or 12.6 a nm²", "note": "On the lowest proposed path DFT couldn't converge this step's saddle, so the barrier is only an estimate, which may be too high or too low. Its own record lists doubts. ", "r²SCAN+rVV10": -2.53, "optB88-vdW": -1.81, "RPBE": 1.41}, {"member": "Al*, 21 in the cell, or 13.2 a nm²", "note": "Its own record lists doubts.", "r²SCAN+rVV10": -2.27, "optB88-vdW": -2.14, "RPBE": 2.02}, {"member": "Si*, 25 in the cell, or 15.7 a nm²", "note": "Its own record lists doubts.", "rev-vdW-DF2": -0.42, "r²SCAN+rVV10": -0.66, "optB88-vdW": -0.63, "RPBE": 1.55}, {"member": "Zn*, 25 in the cell, or 15.7 a nm²", "rev-vdW-DF2": 0.9, "r²SCAN+rVV10": 0.45, "optB88-vdW": 0.67, "RPBE": 3.38}, {"member": "B*, 38 in the cell, or 23.9 a nm²", "note": "Its own record lists doubts. ", "rev-vdW-DF2": -0.72, "r²SCAN+rVV10": -0.64, "optB88-vdW": -0.74, "RPBE": 2.07}]}]}